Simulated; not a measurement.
{"formula": "K2LiVCl6", "space_group": "Fm-3m", "property": "Bader charges", "method": {"name": "r²SCAN+U (U = 1 eV on V), with Bader's analysis of the density", "program": "our DFT code", "known_error": "In our tests on over 100 crystals, our DFT code's and VASP's mean charges of an element differed by 0.01 e in the median, and by about 0.3 e at most, in perchlorates, where our DFT code's match a calculation with all the electrons."}, "notes": ["A Bader charge is not an oxidation state: in a salt it's usually smaller, and in an alloy it also counts how the atoms share the space.", "Our own script averages the atoms' charges, and gives any maximum of the density on a bond between two like atoms of a non-metal or metalloid to those atoms.", "The remaining notes are on the crystal's structure and ground state.", "In our tests on five chlorides and bromides, the gap in r²SCAN with a U was up to 1.5 eV too narrow.", "r²SCAN+U can choose the wrong magnetic order, or give one to a crystal that really has none."], "caution": "The crystal's structure or ground state is in some doubt; see the notes after the results.", "structure": {"cell": {"a": 9.841}, "sites": [["K", "8c", 0.25, 0.25, 0.25], ["Li", "4a", 0, 0, 0], ["V", "4b", 0.5, 0.5, 0.5], ["Cl", "24e", 0.2573, 0, 0]], "relaxed_in": "r²SCAN+U (U = 1 eV on V)", "starting_structure": "a calculated one from the Alexandria database"}, "values": {"mean_charges_e": {"K": 0.89, "Li": 0.92, "V": 1.8, "Cl": -0.75}, "mean_basin_volumes_Å3": {"K": 22.0, "Li": 3.6, "V": 9.2, "Cl": 30.2}}, "ground_state": {"method": "r²SCAN+U", "program": "our DFT code", "energy_above_hull_meV_per_atom": 11, "magnetic_order": "antiferromagnetic", "kind_of_order_is_decided_in_this_method": false}, "notes_on_the_results": {"notes": ["The remaining notes are on the crystal's structure and ground state.", "The crystal lies 11 meV per atom above another structure of this formula, one built by analogy with a form of Rb₂LiVCl₆, in space group C2/m.", "The magnetic order is undecided, since the lowest states are too close to rank with confidence.", "The gap depends on the order: in r²SCAN+U and on the same k-points, another state, with a net moment of 2.0 μB per formula unit, has a gap that is 0.18 eV narrower."]}, "run_times": {"this_property": ["Our DFT code, r²SCAN+U single point with Bader charges (20 atoms, 108 k-points, spin-polarised): 58 s on 16 vCPUs (Intel Xeon)."]}}